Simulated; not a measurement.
{"material": "amorphous As₁₇Ge₁₁Si₁₀Se₆₂", "nominal_atomic_percent": {"As": 17.0, "Ge": 11.0, "Se": 62.0, "Si": 10.0}, "how_its_cells_were_made": "A learned potential (a NEP) cooled 6 melts of about 100 atoms (starting temperature 1200 K) at 0.7 K/ps, under 0.3 GPa, and another, PET-MAD, annealed them. VASP, in r²SCAN+rVV10 without spin, then relaxed each glass's atoms and volume at 0 K. The melts were cooled under a load, which was chosen to bring six trial glasses near their measured densities. So fast a quench leaves more disorder than a real glass has, and the composition may really crystallise or unmix.", "cell": "Number 4 of 6. One cell's values scatter about the glass's.", "atoms_in_the_cell": {"As": 18, "Ge": 11, "Se": 63, "Si": 10}, "structure": {"method": "A learned potential's quench, last relaxed in r²SCAN+rVV10 by our DFT code.", "cubic_cell_side_angstrom": 14.51, "positions_angstrom": {"As": [[10.2, 6.73, 1.93], [4.21, 5.32, 7.57], [4.05, 12.11, 7.78], [11.73, 3.91, 9.94], [3.18, 2.61, 1.04], [5.86, 8.03, 5.67], [2.14, 9.54, 13.51], [1.7, 6.61, 10.54], [1.08, 10.59, 1.87], [13.01, 13.52, 5.19], [5.96, 4.18, 2.27], [11.52, 8.73, 8.37], [8.15, 0.73, 6.62], [11.13, 6.11, 4.11], [13.71, 7.59, 7.94], [2.44, 6.92, 6.82], [4.57, 9.39, 13.97], [8.34, 7.45, 10.13]], "Ge": [[4.31, 2.16, 11.43], [6.49, 12.36, 2.26], [12.75, 8.59, 1.99], [6.83, 6.63, 0.09], [12.85, 1.44, 11.36], [13.37, 5.25, 8.6], [5.7, 8.59, 8.09], [7.29, 10.75, 13.72], [1.78, 1.94, 2.94], [2.21, 4.71, 13.55], [13.07, 1.48, 2.6]], "Se": [[1.07, 4.65, 9.25], [12.3, 2.43, 0.53], [12.25, 11.73, 3.76], [3.91, 0.4, 12.97], [9.06, 6.07, 5.39], [11.64, 0.84, 4.36], [5.31, 10.54, 3.21], [10.31, 6.75, 8.87], [10.69, 0.76, 12.06], [6.85, 4.01, 0.1], [9.43, 11.66, 13.31], [14.32, 10.65, 6.78], [8.77, 0.63, 0.45], [6.61, 2.31, 10.87], [8.76, 0.05, 8.88], [9.29, 2.85, 6.88], [5.84, 5.65, 5.88], [13.6, 10.21, 0.54], [5.85, 1.19, 7.31], [0.77, 6.4, 12.79], [0.42, 0.01, 2.45], [0.11, 0.09, 12.19], [7.2, 2.78, 3.96], [3.11, 5.01, 1.24], [14.07, 8.49, 4.02], [2.12, 8.5, 1.22], [10.88, 9.07, 6.02], [3.54, 8.35, 5.22], [12.79, 4.26, 6.44], [10.48, 9.13, 2.27], [11.8, 13.32, 0.66], [7.79, 9.45, 8.91], [5.8, 10.15, 11.98], [6.56, 6.48, 2.5], [8.82, 12.13, 2.68], [2.81, 12.23, 5.63], [0.01, 8.29, 10.08], [7.48, 9.04, 0.82], [3.94, 4.43, 11.89], [8.77, 6.22, 13.2], [1.77, 5.58, 4.89], [0.5, 13.84, 8.36], [5.82, 13.12, 10.28], [6.03, 12.66, 0.01], [1.11, 2.06, 6.39], [5.49, 14.05, 3.61], [13.05, 11.68, 10.28], [10.67, 3.83, 3.32], [12.67, 1.84, 9.04], [3.12, 1.11, 9.61], [12.48, 6.44, 1.05], [13.03, 3.73, 12.0], [5.12, 6.63, 9.34], [2.99, 1.88, 4.98], [4.76, 7.07, 13.43], [2.12, 11.76, 0.03], [3.8, 9.88, 8.73], [11.51, 13.14, 7.08], [2.32, 12.03, 10.99], [14.42, 3.55, 3.14], [9.36, 8.23, 12.17], [1.22, 2.64, 14.11], [6.15, 11.8, 6.64]], "Si": [[3.74, 13.86, 10.95], [12.78, 10.01, 5.18], [0.33, 13.11, 10.51], [4.87, 12.16, 4.76], [0.29, 3.98, 5.48], [8.96, 3.85, 4.85], [10.94, 0.74, 14.31], [9.52, 12.98, 0.68], [6.61, 0.58, 9.37], [13.35, 12.28, 8.09]]}}, "density": {"method": "The volume that VASP's r²SCAN+rVV10 gave after the learned potential's quench.", "known_error": "It was about 4% under the measured density in 32 chalcogenide glasses and films.", "g_per_cm3": 4.02}, "thermal_conductivity": {"method": "Calculated by the harmonic theory of Allen and Feldman, in r²SCAN+rVV10 without spin, by our plane-wave PAW DFT code. That relaxed the cell's atoms again at its volume, to 0.003 eV/Å, and found its force constants by perturbation theory, at 300 eV and Γ. They were interpolated to 4×4×4 wavevectors, with the long-ranged forces of the Born charges. A mode's diffusivity sums its couplings to the others by the heat flux, and we gave that sum's delta function a Gaussian's standard deviation of 0.43 meV, which is four spacings of the lower half of the modes. The modes have Bose–Einstein statistics, and the structure is frozen at every temperature. Anharmonicity, the long free paths of sound waves, any electrons' heat and a film's interfaces are left out.", "known_error": "It usually reads low, and it failed its check on changes. For about 35 chalcogenide glasses and films at room temperature, it gave a median of about 0.75 of the measured value, and 0.6 to 1.15 for eight in ten. Most bulk selenides read about 0.7, as did Ge₂Sb₂Te₅, the best-measured film, while one laboratory's films and two Te-rich glasses mostly read high. It followed the changes among bulk Ge–Ga–Se glasses, but among like tellurides it did worse than assuming none. Other temperatures are unchecked, and many such glasses soften or crystallise below 600 K.", "at_300_k_w_per_m_k": 0.134, "along_x_y_and_z_at_300_k_w_per_m_k": [0.127, 0.134, 0.141], "by_temperature_w_per_m_k": {"100 K": 0.12, "150 K": 0.128, "200 K": 0.131, "250 K": 0.133, "300 K": 0.134, "400 K": 0.135, "500 K": 0.136, "600 K": 0.136}}, "dielectric_response": {"method": "Perturbation theory in r²SCAN+rVV10 by our DFT code, on one shifted k-point, with the ions' part from the harmonic modes at Γ. One soft mode can dominate that part in a cell.", "known_error": "These weren't checked against measurements, and defect levels in a quenched cell's gap can inflate them. In 99 chalcogenide cells the electronic constant was a median 6% above that of a method in VASP, and the static one 9%.", "electronic_dielectric_constant": 6.43, "static_dielectric_constant": 8.55, "mean_born_charges_e": {"As": 1.3, "Ge": 2.36, "Se": -1.17, "Si": 2.43}}, "run_times": ["r²SCAN+rVV10 relaxation, perturbation theory with a field and Allen–Feldman sums in our DFT code (102 atoms): 1,232 s on 16 vCPUs (AMD EPYC)."]}